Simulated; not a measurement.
{"formula": "CrSbS3", "space_group": "P2_1/m", "property": "magnetic ground state among collinear orders", "method": {"name": "r²SCAN+rVV10", "program": "dft", "known_error": "On insulators without a U in our tests, it told rightly whether a magnet has a net moment or is an antiferromagnet in 124 of 135, missed measured ordered moments by 0.4 μB on average, and gave an order to 9 of 22 that really have none. Its competing phases and elements may have used any of our builds. Put on one zero, their energies agreed within 0.13 meV per atom in nine of ten, but about one magnetic run in fifty ended in another state."}, "notes": ["The moments are spins alone, and a site's is that within a sphere whose radius is about 0.4 of its atom's shortest bond.", "A label such as S1 counts that element's sites, in the structure's order.", "The values with spin–orbit coupling rest on a further run, with no atom moved and the spins started along c. All the others leave it out.", "Without a U, the gap in r²SCAN+rVV10 of a compound with moments on an open d shell can be several times too narrow."], "caution": "Some of these results are doubtful; see the notes after them.", "structure": {"cell": {"a": 6.513, "b": 3.62, "c": 9.01, "beta": 90.33}, "sites": [["Cr", "2e", 0.0708, 0.25, 0.1685], ["Sb", "2e", 0.4192, 0.25, 0.8013], ["S", "2e", 0.0751, 0.25, 0.6796], ["S", "2e", 0.3872, 0.25, 0.3366], ["S", "2e", 0.8008, 0.25, 0.9858]], "relaxed_in": "r²SCAN+rVV10", "starting_structure": "a calculated one from the Alexandria database"}, "values": {"magnetic_order": "ferromagnetic", "kind_of_order_is_decided_in_this_method": false, "net_moment_μB_per_formula_unit": 3.0, "magnetisation_T": 0.33, "site_moments_μB": {"Cr": 2.83, "S1": -0.07, "S2": -0.05, "S3": -0.08}, "with_spin_orbit": {"sizes_of_spin_moments_μB": {"Cr": 2.83}, "net_spin_moment_μB_per_formula_unit": 3.0}, "without_it_on_the_same_k_points": {"sizes_of_spin_moments_μB": {"Cr": 2.83}, "net_spin_moment_μB_per_formula_unit": 3.0}, "list_of_orders": [{"order": "parallel spins", "energy_meV_per_magnetic_atom": 0}, {"order": "spins opposed in none of the Cr–Cr pairs at 3.62 Å, none at 3.65 Å, all at 6.32 Å and none at 6.51 Å", "energy_meV_per_magnetic_atom": 0.3}, {"order": "spins opposed in none of the Cr–Cr pairs at 3.62 Å, none at 3.65 Å, none at 6.32 Å and half at 6.51 Å", "energy_meV_per_magnetic_atom": 8.7}, {"order": "spins opposed in none of the Cr–Cr pairs at 3.62 Å, none at 3.65 Å, none at 6.32 Å and all at 6.51 Å", "energy_meV_per_magnetic_atom": 18.8}, {"order": "spins opposed in all of the Cr–Cr pairs at 3.62 Å, half at 3.65 Å, half at 6.32 Å and all at 6.51 Å", "energy_meV_per_magnetic_atom": 56}]}, "measured": ["Measured on CrSbS3 (Pnma): ordered moment 2.37 μB (for Cr, neutron powder diffraction)."], "ground_state": {"method": "r²SCAN+rVV10", "program": "dft", "energy_above_hull_meV_per_atom": 83}, "notes_on_the_results": {"notes": ["By their coarse meshes of k-points, the list's energies can be several meV off.", "The crystal lies 83 meV per atom above another structure of this formula, one from the Materials Project in space group Pnma.", "The magnetic order is undecided, since the lowest states are too close to rank with confidence. One of them has opposed spins and no net moment, and the values are for another.", "This is the lowest state found from 12 collinear starts. The list's distances and energies, per Cr, are from rougher runs with fewer k-points, on the structure relaxed from parallel spins. With the full k-points, and relaxed only where that promised a gain, the best other state lies 0.4 meV per Cr higher. The gap depends on the order: in r²SCAN+rVV10 and on the same k-points, another state, with opposed spins and no net moment, has a gap that is 0.20 eV wider. The list leaves out further states, from +18.9 up."]}}